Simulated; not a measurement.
{"formula": "Ca3Cu2Zn2P4", "space_group": "P-3m1", "property": "lattice thermal conductivity", "of": {"temperature_K": 600}, "method": {"name": "the phonons' Boltzmann equation with three-phonon, four-phonon and isotope scattering, and wave-like tunnelling between branches, on forces from r²SCAN", "program": "The DFT code, phono3py 4.13 and FourPhonon 1.3, with our own scripts for the force constants", "known_error": "In our test of r²SCAN near 300 K on 7 crystals with such strongly damped phonons, it was typically a factor of 1.4 from the measured value, and mostly too low."}, "notes": ["The conductivity is a mean over directions, for the perfect lattice as it is at 0 K, whether or not that survives to this temperature.", "The force constants were fitted to the forces in 92 randomly displaced supercells, without the long-range forces of Born charges, for which the crystal's gap in r²SCAN is too narrow.", "The strongest bonds set the cubic forces' share, which says little of a loosely held atom.", "The carriers' medians are weighted by the heat that each mode carries, and that of the free path needn't be the product of the other two. These medians follow whichever modes still carry the heat, so more scattering can raise them.", "Branches are counted from the lowest at each wavevector.", "The phonons' mesh has 675 wavevectors, and a listed mode's share of the heat is that of all its equivalent wavevectors together. The modes nearest Γ also stand for the longer waves that the mesh misses, so their shares, and those of the lowest frequencies, depend on the mesh.", "Tunnelling between branches is in the conductivity, and is left out of the shares of the heat and of the medians.", "The grains' walls are taken to scatter every phonon. The values by axis within one grain have the bulk crystal's tunnelling.", "An element's sites are numbered in the order in which the structure lists them.", "Wavevectors q are in the reciprocal axes of the conventional cell."], "caution": "Some of these results are doubtful; see the notes after them.", "values": {"conductivity_W_per_m_K": 2.8, "conductivity_by_axis_W_per_m_K": {"a": 3.3, "b": 3.3, "c": 1.8}, "isotopically_pure_conductivity_W_per_m_K": 2.9, "conductivity_in_100_nm_grains_W_per_m_K": 2.3, "conductivity_by_axis_within_one_100_nm_grain_W_per_m_K": {"a": 2.7, "b": 2.7, "c": 1.3}, "frequency_below_which_heat_is_carried_in_100_nm_grains_cm-1": {"50%": 80, "90%": 142}, "percent_of_heat_by_the_lowest_three_branches_in_100_nm_grains": 47, "lattice_thermal_diffusivity_mm2_per_s": 1.3, "isochoric_heat_capacity_MJ_per_m3_K": 2.18, "heat_carriers": {"median_free_path_nm": 17, "median_speed_km_per_s": 3.0, "median_lifetime_ps": 5.6, "percent_of_heat_capacity_that_carries_half_the_heat": 1.1}, "frequency_below_which_heat_is_carried_cm-1": {"50%": 71, "90%": 134}, "percent_of_heat_by_frequency_cm-1": {"0 to 40": 19, "40 to 60": 20, "60 to 80": 19, "80 to 100": 16, "100 to 120": 12, "120 to 140": 5, "140 to 160": 2, "160 to 180": 1, "180 to 200": 2, "over 200": 4}, "percent_of_heat_by_branch": {"1": 17, "2": 18, "3": 19, "4": 8, "5": 12, "6": 5, "7 to 33": 21}, "modes_that_carry_the_most_heat": [{"branch": 3, "at": "q = (1/15, 0, 0)", "equivalent_wavevectors": 6, "frequency_cm-1": 42, "speed_km_per_s": 6.3, "lifetime_ps": 16, "percent_of_heat": 7.2}, {"branch": 2, "at": "q = (1/15, 0, 0)", "equivalent_wavevectors": 6, "frequency_cm-1": 25, "speed_km_per_s": 3.8, "lifetime_ps": 20, "percent_of_heat": 3.2}, {"branch": 1, "at": "q = (1/15, 0, 1/3)", "equivalent_wavevectors": 6, "frequency_cm-1": 34, "speed_km_per_s": 3.3, "lifetime_ps": 25, "percent_of_heat": 3.1}, {"branch": 2, "at": "q = (0, 1/15, 1/3)", "equivalent_wavevectors": 6, "frequency_cm-1": 34, "speed_km_per_s": 3.3, "lifetime_ps": 23, "percent_of_heat": 2.9}, {"branch": 5, "at": "q = (1/15, 1/15, 1/3)", "equivalent_wavevectors": 12, "frequency_cm-1": 78, "speed_km_per_s": 5.1, "lifetime_ps": 6.1, "percent_of_heat": 2.8}, {"branch": 3, "at": "q = (0, 0, 1/3)", "equivalent_wavevectors": 2, "frequency_cm-1": 39, "speed_km_per_s": 5.0, "lifetime_ps": 19, "percent_of_heat": 2.5}, {"branch": 5, "at": "q = (0, 1/15, 1/3)", "equivalent_wavevectors": 6, "frequency_cm-1": 55, "speed_km_per_s": 5.2, "lifetime_ps": 7.7, "percent_of_heat": 2.4}, {"branch": 1, "at": "q = (1/15, 0, 0)", "equivalent_wavevectors": 6, "frequency_cm-1": 21, "speed_km_per_s": 3.2, "lifetime_ps": 17, "percent_of_heat": 2.0}], "heat_capacity_weighted_anharmonic_linewidth_percent_of_frequency": 4.1, "cubic_forces_at_classical_thermal_displacements_percent_of_harmonic": 29, "four_phonon_percent_of_heat_carrying_phonons_scattering": 12, "tunnelling_percent_of_conductivity": 8}, "structure": {"cell": {"a": 4.014, "c": 14.674}, "sites": [["Ca", "1a", 0, 0, 0], ["Ca", "2c", 0, 0, 0.268], ["Cu", "2d", "1/3", "2/3", 0.1352], ["Zn", "2d", "1/3", "2/3", 0.562], ["P", "2d", "1/3", "2/3", 0.3903], ["P", "2d", "1/3", "2/3", 0.8658]], "relaxed_in": "r²SCAN", "starting_structure": "a measured one from the Crystallography Open Database"}, "ground_state": {"method": "r²SCAN", "program": "dft", "energy_above_hull_meV_per_atom": 0, "magnetic_order": "none"}, "notes_on_the_results": {"notes": ["The conductivity would be 13% higher without four-phonon scattering, and unchanged in the relaxation-time approximation.", "Our own correction for the longest sound waves, which phono3py's mesh samples poorly, gives 11% of the conductivity.", "Tunnelling isn't calculated again for the mean values without four-phonon scattering, with one isotope of each element and in grains, but is held at 0.22 W/(m K).", "By the fitted force constants, the lowest optical mode at Γ is 63 cm⁻¹, moving the atoms mostly perpendicular to c, with 33% of its kinetic energy on Zn, 24% on P (16% on P1), 21% on Cu and 21% on Ca (21% on Ca2); and the lowest mode of the waves that double the cell, at A, is 34 cm⁻¹, moving the atoms mostly perpendicular to c, with 40% of its kinetic energy on Cu, 28% on Ca (15% on Ca2 and 13% on Ca1) and 23% on P (18% on P2). Under 40 cm⁻¹ the fit can be off by tens of cm⁻¹, and can hide a weak instability.", "At 600 K its phonons are strongly damped. Heat then also shifts their frequencies, which is left out, and can change the value by a third or more.", "A separate calculation of its harmonic spectrum, by frozen waves, found no imaginary mode at its own wavevectors.", "The remaining notes are on the crystal's structure and ground state.", "In r²SCAN, a gap as narrow as this crystal's is often half the real one, or less."]}, "run_times": {"this_property": ["Drawing of randomly displaced supercells: 2 s on 4 vCPUs (AMD EPYC).", "r²SCAN single point, 96 runs: from 16 s (33 atoms, 32 k-points) to 71 s (55 atoms, 54 k-points) on 16 vCPUs (AMD EPYC), summing to 52 min.", "phono3py and FourPhonon, phonon Boltzmann transport with three-phonon scattering and randomly sampled four-phonon processes, after a fit of force constants to given forces (11 atoms, 675 three-phonon q-points): 2.6 min on 16 vCPUs (AMD EPYC).", "Together these used 15 vCPU-hours."]}}